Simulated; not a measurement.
{"formula": "Sr", "space_group": "P6_3/mmc", "property": "relaxed structure and formation energy", "method": {"name": "r²SCAN", "program": "dft", "known_error": "On elements in our tests, it missed measured volumes by 1.5% on average. Its competing phases and elements may have used any of our builds. Put on one zero, their energies agreed within 0.13 meV per atom in nine of ten, but about one magnetic run in fifty ended in another state."}, "notes": ["A learned potential took the relaxation's first steps, and DFT finished it. No distortion of lower symmetry was looked for, except any that an order of spins or orbitals brings, so the crystal may be unstable against one.", "The hull is built from a list of measured and predicted phases of these elements, in the same method. Most of those were relaxed by a learned potential and then loosely by DFT, which in a few left the potential's cell as it was.", "The states at the Fermi level are averaged over about 0.1 eV.", "A label such as Sr1 counts that element's sites, in the structure's order.", "A crystal with this formula and space group has been made, but this one began from another, predicted structure, and needn't have the same arrangement of atoms.", "The relaxed crystal is itself among the listed phases, one from the Materials Project."], "caution": "Some of these results are doubtful; see the notes after them.", "values": {"formation_energy_eV_per_atom": -0.011, "energy_above_hull_meV_per_atom": 0, "cohesive_energy_eV_per_atom": 1.81, "band_gap_eV": 0.0, "states_at_fermi_level_per_eV_per_atom": 1.17, "unenhanced_sommerfeld_coefficient_mJ_per_K2_per_mol_of_atoms": 2.75, "density_g_per_cm3": 2.56, "volume_Å3_per_atom": 56.82, "magnetic_order": "ferromagnetic", "kind_of_order_is_decided_in_this_method": false, "net_moment_μB_per_formula_unit": 0.12, "dimensions_of_bonding": 3, "is_polar": false, "nearest_neighbours_Å": {"Sr–Sr": 4.31}, "neighbours": {"Sr1": "12 Sr (6 at 4.31 and 6 at 4.32 Å) [cuboctahedron]", "Sr2": "12 Sr (6 at 4.31 and 6 at 4.32 Å) [anticuboctahedron]"}}, "measured": ["Measured on Sr (Fm-3m): Sommerfeld coefficient 3.64 mJ/(K²·mol of atoms) (low-temperature linear term, rough value).", "Measured on Sr (Fm-3m): Sommerfeld coefficient 3.6 mJ/(K² mol of atoms) (from the heat capacity).", "Measured on Sr (fcc, Fm-3m): band gap 0 eV (a metal, no gap).", "Measured on Sr (Fm-3m): band gap 0 eV (a metal, no gap).", "Measured on Sr (Fm-3m): cohesive energy 164.4 kJ/mol, or 1.704 eV per atom (atomisation enthalpy at 298 K).", "Measured on Sr (Fm-3m): cohesive energy 39 kcal/mol (0 K, sublimation energy).", "Measured on Sr (Fm-3m): cohesive energy 39.1 kcal/mol (298 K).", "Measured on Sr (α, Fm-3m): density 2.6 g/cm³ (300 K).", "Measured on Sr (α, fcc, Fm-3m): density 2600 kg/m³ (293 K).", "Measured on Sr (fcc, Fm-3m): density 2.64 g/cm³ (293.15 K).", "Measured on Sr (Fm-3m): volume 56.32 Å³/atom (diffraction)."], "structure": {"cell": {"a": 4.309, "c": 14.135}, "sites": [["Sr", "2a", 0, 0, 0], ["Sr", "2c", "1/3", "2/3", 0.25]], "relaxed_in": "r²SCAN", "before_relaxation": {"source": "a calculated one from the Alexandria database", "space_group": "P6_3/mmc", "cell": {"a": 4.238, "c": 14.014}, "sites": [["Sr", "2a", 0, 0, 0], ["Sr", "2c", "1/3", "2/3", 0.25]]}}, "notes_on_the_results": {"notes": ["The formation energy is relative to fcc Sr (ferromagnetic in r²SCAN, unlike the real metal; the moments lower that metal by about 8 meV per Sr atom).", "Another structure of this formula, a measured one (COD 9008484) in space group Fm-3m, lies 12 meV per atom above the crystal.", "The magnetic order is undecided, since no order with opposed spins was tried. DFT often gives a metal weak moments that the real one lacks, so this one's may not be real."]}, "run_times": {"relaxation_and_ground_state": ["The learned potential PET-MAD, first guess at the structure, which DFT may not use (4 atoms): 15 s on 4 vCPUs (Intel Xeon).", "r²SCAN single point, 3 runs (4 atoms): from 3 s (192 k-points, light settings) to 15 s (54 k-points, spin-polarised) on 4 vCPUs, summing to 25 s.", "r²SCAN relaxation, 2 runs (4 atoms, 243 k-points, spin-polarised, 4 steps): 54 to 65 s each on 4 vCPUs (Intel Xeon).", "r²SCAN relaxation, 2 runs (4 atoms, 1,280 k-points, 4 steps): 7 s and 13 s (spin-polarised) on 16 vCPUs.", "r²SCAN single point with band energies (4 atoms, 1,280 k-points, bands at 101 k-points, spin-polarised): 20 s on 16 vCPUs (Intel Xeon).", "Together these used 21 vCPU-minutes."]}}